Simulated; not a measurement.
{"kind": "a ferroelectric domain wall's energy and its barrier to moving", "material": "MgTe", "phase": "wurtzite (P6₃mc), whose non-polar parent has flat hexagonal layers. That phase is assumed, and needn't be the stable one, nor switch in practice", "condition": "a bulk crystal strained across its polar axis, by +3% in both directions, with c relaxed, as in a film", "wall": "180° wall on (31-40), an IDB* with a kink every 3½ cells, whose step moves those kinks", "method": "Plane-wave PAW DFT at 0 K, with no applied field and no zero-point energy, in our DFT code, whose builds are named with the runs below. The main method is r²SCAN+rVV10, on whose forces the structures were relaxed. The periodic cell has 140 sites and two walls, and is 39 Å long. Its first two vectors are the single domain's, and its third was free, under that domain's own stress, so that the energies are enthalpies. The two domains were joined at a plane and relaxed, from 3 starts. The learned potential PET-MAD then relaxed 15 shaken or shifted copies of one wall, and DFT tried 2 of the other forms that it found. The step is a climbing elastic band of 7 images, on which one wall moves by 1.13 Å to its next like place, everywhere at once. PET-MAD relaxed 4 starting paths, and DFT 1 of them, with steps that the potential proposed. All that was done again in r²SCAN and PBEsol, each from its own relaxed crystal. The values in LDA and HSE06 are single points on the main method's structures, stretched to each one's own lattice, which tend to agree better than separate relaxations would. Our DFT code's energies are on a 3×2×1 k-mesh through Γ, where the relaxations had it shifted, at a cutoff of 300 eV. Its search for lower electronic states was on for each of those points, which were closed shells, without spin. A real wall moves far more easily, by small nuclei and with the help of heat.", "numerical_checks": "In a few early wurtzites and PbTiO₃, VASP's wall energies and barriers on the same structures lay within 3% of these. In 19 walls a search three times as wide changed no energy by over 0.1%, and lowered no barrier by over 3.4 mJ/m² (7%). In short cells of 17 wurtzites and PbTiO₃ the RPA's wall energies lay 3 to 14% over r²SCAN's, and its barriers within 9%. In AgI, CuI and CuBr its energies were 25 to 290% higher, and its barriers up to 41%. In nine fluorites its energies lay within 3%, but for the Pbca wall's, which were about 10 mJ/m² (35 to 71%) lower, and its barriers were up to 54% higher. In longer cells GaN's values moved by under 1%, and the energy and barrier of PbTiO₃'s 90° wall by 1.5 and 11%.", "series": ["The 180° wall on (31-40), an IDB* with a kink every 3½ cells, whose step moves those kinks, in bulk MgTe that is strained across its polar axis, changing the biaxial strain"], "lab_check": "No measured barrier or binding energy was found, nor any directly measured wall energy, so those are unchecked. The main method met five of six marks on walls' structure and gap, which were set beforehand. At GaN's (10-10) wall one domain's Ga layers lie 7.5 pm along c from the other's N layers, against a measured 8 ± 1 (7% less), and the wall expands by 4.7 pm, against 0 ± 4, which is the miss (1.7% of the planes' spacing; Labat et al., doi:10.1021/acsnano.5b03857). That plane is lower than (11-20), as is seen. The gap there is unchanged within 0.4%, where luminescence suggests a fall of 0.55% (arXiv:1607.04036). That met its mark only barely, so small changes of a gap shouldn't be trusted. In GaN with 31% Sc, the steps between facing columns are 2% larger for the metals, and 15% smaller for N, than those imaged in a film that its authors modelled at that share (arXiv:2312.08645).", "wall_energy_mJ_per_m2": {"r²SCAN+rVV10": 60.4, "r²SCAN": 54.5, "PBEsol": 52.7, "LDA": 59.4, "HSE06": 52.6}, "barrier_to_one_step_mJ_per_m2": {"r²SCAN+rVV10": 31.7, "r²SCAN": 32.6, "PBEsol": 28.1, "LDA": 29.8, "HSE06": 31.0}, "agreement": "The methods agree on the sign of the wall's energy, and span 13% of the largest value. The methods agree on the sign of the barrier, and span 14% of the largest value.", "frame": "The wall lies in the xy plane, with the domain A above it and B below, and a step moves it upwards, so that B grows. From the non-polar parent, A's cations are shifted against its anions towards +x, and B's towards −x, and at a 90° wall both towards +z as well. A row is a line of atoms along x.", "in_r²SCAN+rVV10": {"single_domain": {"lattice_Å": {"a": 4.694, "c": 7.239}, "tensile_stress_GPa": {"a": 1.9, "c": 0.0}, "change_of_polarisation_as_the_wall_passes_by_Berry_phases_µC_per_cm2": 80.0}, "expansion_across_the_wall_pm": 8, "offset_of_A's_cation_lattice_from_B's_along_x_and_y_pm": [123, 0], "rows_across_the_wall": {"columns": "element, height above the wall (Å), shift along x (Å) from the middle of its three anions in the basal plane and the two along c", "rows": ["Mg -8.8 -0.815", "Mg -8.1 -0.815", "Mg -7.7 -0.815", "Mg -7.0 -0.818", "Mg -6.6 -0.814", "Mg -5.8 -0.819", "Mg -5.5 -0.816", "Mg -4.7 -0.819", "Mg -4.3 -0.806", "Mg -3.6 -0.809", "Mg -3.2 -0.795", "Mg -2.4 -0.748", "Mg -2.1 -0.797", "Mg -1.3 -0.750", "Mg -0.9 -0.733", "Mg -0.2 -0.738", "Mg 0.2 0.738", "Mg 0.9 0.733", "Mg 1.3 0.750", "Mg 2.1 0.797", "Mg 2.4 0.748", "Mg 3.2 0.795", "Mg 3.6 0.809", "Mg 4.3 0.806", "Mg 4.7 0.819", "Mg 5.4 0.816", "Mg 5.8 0.820", "Mg 6.6 0.814", "Mg 7.0 0.818", "Mg 7.7 0.814", "Mg 8.1 0.815", "Mg 8.8 0.815"]}, "bonds_and_charges": {"about": "An ion's neighbours are the counter-ions within 1.27 times the mean of its three shortest bonds.", "in_a_domain": {"Mg": {"ions_by_number_of_neighbours": {"4": 2}, "shortest_mean_longest_bond_Å": [2.804, 2.824, 2.831], "least_and_most_Bader_charge": [1.61, 1.61]}, "Te": {"least_and_most_Bader_charge": [-1.61, -1.61]}}, "within_2.9_Å_of_the_wall": {"Mg": {"ions_by_number_of_neighbours": {"4": 10}, "shortest_mean_longest_bond_Å": [2.805, 2.825, 2.848], "least_and_most_Bader_charge": [1.61, 1.61]}, "Te": {"least_and_most_Bader_charge": [-1.61, -1.61]}}, "the_same_at_the_top_of_the_step": {"Mg": {"ions_by_number_of_neighbours": {"3": 1, "4": 10}, "shortest_mean_longest_bond_Å": [2.782, 2.822, 2.85], "least_and_most_Bader_charge": [1.61, 1.61]}, "Te": {"least_and_most_Bader_charge": [-1.61, -1.6]}}}, "step": {"wall's_area_in_the_cell_Å2": 122.5, "images'_energies_meV": [0, 119, 242, 159, 79, 159, 242, 118, 0], "share_of_the_step's_dipole_by_formal_charges": [0.0, 0.11, 0.27, 0.41, 0.5, 0.59, 0.73, 0.89, 1.0], "furthest_move": "Mg, by 1.24 Å", "order": "The cell's 2 moving rows go one after another.", "field_that_would_tilt_every_image_below_the_start_to_first_order_MV_per_cm": 16.0}}, "in_r²SCAN": {"lattice_Å": {"a": 4.714, "c": 7.273}, "tensile_stress_GPa": {"a": 1.8, "c": 0.0}, "change_of_polarisation_as_the_wall_passes_by_Berry_phases_µC_per_cm2": 79.7}, "in_PBEsol": {"lattice_Å": {"a": 4.698, "c": 7.198}, "tensile_stress_GPa": {"a": 1.6, "c": 0.0}, "change_of_polarisation_as_the_wall_passes_by_Berry_phases_µC_per_cm2": 79.3}, "band_edges": {"about": "On the k-mesh, with the potentials lined up in the middles of the domains.", "r²SCAN+rVV10": {"gap_of_a_single_domain_eV": 2.794, "gap_of_the_cell_with_walls_eV": 2.763, "shifts_of_its_valence_and_conduction_edges_eV": [0.03, 0.0]}, "HSE06": {"gap_of_a_single_domain_eV": 2.947, "gap_of_the_cell_with_walls_eV": 2.918, "shifts_of_its_valence_and_conduction_edges_eV": [0.04, 0.01]}}, "structure_in_r²SCAN+rVV10": {"about": "The atoms within 5.5 Å of the plane where the domains were joined, in Å.", "cell": [[7.239, 0.0, 0.0], [0.0, 16.926, 0.0], [0.0, 9.762, 39.62]], "atoms": ["Mg -0.543 8.335 -5.485", "Te 3.892 8.319 -5.490", "Mg 3.073 10.922 -4.742", "Te 0.270 10.936 -4.718", "Mg -0.537 3.783 -4.352", "Te 3.898 3.767 -4.377", "Mg 3.081 6.360 -3.612", "Te 0.278 6.384 -3.606", "Mg -0.535 -0.781 -3.209", "Te 3.899 -0.800 -3.249", "Mg 3.057 1.796 -2.541", "Te 0.236 1.826 -2.470", "Mg -0.535 11.592 -2.077", "Te 3.899 11.567 -2.114", "Mg 3.056 14.163 -1.405", "Te 0.236 14.196 -1.324", "Mg -0.552 7.071 -0.994", "Te 3.862 7.011 -0.979", "Mg 3.064 9.609 -0.258", "Te 0.241 9.647 -0.192", "Mg 0.698 2.480 0.260", "Te 3.520 2.442 0.193", "Mg 4.313 5.018 0.996", "Te -0.101 5.078 0.980", "Mg 0.704 14.852 1.407", "Te 3.525 14.820 1.326", "Mg 4.296 0.497 2.078", "Te -0.138 0.522 2.116", "Mg 0.703 10.293 2.542", "Te 3.525 10.264 2.471", "Mg 4.296 12.871 3.212", "Te -0.139 12.890 3.251", "Mg 0.680 5.729 3.613", "Te 3.483 5.706 3.608", "Mg 4.298 8.307 4.353", "Te -0.138 8.323 4.377", "Mg 0.688 1.167 4.743", "Te 3.491 1.154 4.719", "Mg 4.304 3.755 5.487", "Te -0.131 3.770 5.491"]}, "run_times": ["r²SCAN+rVV10 relaxation of the unit cell in our DFT code, with starts or steps proposed by the learned potential PET-MAD, and its Berry phases, 2 runs (4 atoms): 27 to 52 s each on 8 vCPUs (AMD EPYC, Intel Xeon).", "r²SCAN+rVV10 relaxations and elastic bands of a clean wall in our DFT code, with starts or steps proposed by the learned potential PET-MAD (140 atoms): 3,001 s on 16 vCPUs (Intel Xeon 6975P-C).", "r²SCAN+rVV10 single points in our DFT code, with a search for lower electronic states (140 atoms): 171 s on 16 vCPUs (AMD EPYC).", "LDA relaxation of the unit cell in our DFT code, with starts or steps proposed by the learned potential PET-MAD, and its Berry phases, 2 runs (4 atoms): 20 to 67 s each on 8 vCPUs (AMD EPYC, Intel Xeon).", "LDA single points in our DFT code, with a search for lower electronic states (140 atoms): 160 s on 16 vCPUs (AMD EPYC).", "HSE06 relaxation of the unit cell in our DFT code, with starts or steps proposed by the learned potential PET-MAD, 2 runs (4 atoms): 80 to 129 s each on 8 vCPUs (Intel Xeon).", "HSE06 single points in our DFT code, with a search for lower electronic states (140 atoms): 3,645 s on 16 vCPUs (Intel Xeon).", "r²SCAN relaxation of the unit cell in our DFT code, with starts or steps proposed by the learned potential PET-MAD, and its Berry phases, 2 runs (4 atoms): 24 to 26 s each on 8 vCPUs (AMD EPYC).", "r²SCAN relaxations and elastic bands of a clean wall in our DFT code, with starts or steps proposed by the learned potential PET-MAD (140 atoms): 4,303 s on 16 vCPUs (AMD EPYC 9755).", "r²SCAN single points in our DFT code, with a search for lower electronic states (140 atoms): 345 s on 16 vCPUs (AMD EPYC 9755).", "PBEsol relaxation of the unit cell in our DFT code, with starts or steps proposed by the learned potential PET-MAD, and its Berry phases, 2 runs (4 atoms): 16 to 33 s each on 8 vCPUs (AMD EPYC, Intel Xeon).", "PBEsol relaxations and elastic bands of a clean wall in our DFT code, with starts or steps proposed by the learned potential PET-MAD (140 atoms): 1,885 s on 16 vCPUs (AMD EPYC 9755).", "PBEsol single points in our DFT code, with a search for lower electronic states (140 atoms): 331 s on 16 vCPUs (AMD EPYC 9755)."]}